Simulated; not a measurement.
{"formula": "Tl3PaF8", "space_group": "Pm-3m", "property": "band gap", "method": {"name": "HSE06, without phonons or spin–orbit coupling, but for the values that name the coupling", "program": "our DFT code", "known_error": "In our three tests on gaps that end in an empty f level, HSE06 without spin–orbit coupling lay 0 to 1.1 eV above the measured optical gap."}, "notes": ["The change that spin–orbit coupling makes to the gap is from HSE06 made self-consistent with it.", "In our tests on five halides of Tl or Pb, HSE06's gap with the coupling was 0.4 to 1.0 eV narrower than the measured one.", "The remaining notes are on the crystal's structure and ground state.", "Few compounds of Pa have been made, so a missing competing phase is likelier than usual."], "values": {"band_gap_eV": 4.42, "gap_type": "direct", "valence_top_at": "R", "conduction_bottom_at": "R", "least_direct_gap_eV": 4.42, "band_gap_with_spin_orbit_eV": 4.25, "least_direct_gap_with_spin_orbit_eV": 4.25}, "structure": {"cell": {"a": 6.142}, "sites": [["Tl", "3c", 0, 0.5, 0.5], ["Pa", "1a", 0, 0, 0], ["F", "8g", 0.2085, 0.2085, 0.2085]], "relaxed_in": "r²SCAN", "starting_structure": "a calculated one from the Alexandria database"}, "ground_state": {"method": "r²SCAN", "program": "our DFT code", "energy_above_hull_meV_per_atom": 7, "band_gap_eV": 3.6, "band_gap_with_spin_orbit_eV": 3.35, "magnetic_order": "none"}, "repeats": [{"of": "relaxation and ground state", "report": ["VASP relaxed Tl₃PaF₈ again in r²SCAN, from our DFT code's structure but with its own starting spins, with VASP's own PAW files and energies of the elements. Our DFT code's values are in brackets.", "It has space group Pm-3m, with a = 6.142 Å (6.142 Å).", "Formation energy: −3.060 eV per atom (−3.046).", "Volume: 19.31 Å³ per atom (19.31).", "Gap in HSE06: 4.46 eV (4.42).", "Gap in r²SCAN: 3.62 eV (3.60).", "For the gap, VASP ran HSE06 on a coarse k-mesh. Its gap is corrected by the change in our DFT code's from that mesh to the ground state's, which is under 0.01 eV."], "run_times": {"this_calculation": ["The learned potential PET-OMat, finite-difference Hessian to precondition DFT's relaxation, 2 runs (12 atoms): 8 to 9 s each on 4 vCPUs (Intel Xeon)."]}}], "run_times": {"this_property": ["Our DFT code, HSE06 single point with band energies, 2 runs (12 atoms, 3×3×3 k-mesh): 16 s (bands at 1 k-point) and 32 s (bands at 3 k-points) on 16 vCPUs (AMD EPYC).", "Our DFT code, HSE06+SOC single point with band energies (12 atoms, 3×3×3 k-mesh, bands at 1 k-point): 86 s on 16 vCPUs (AMD EPYC).", "Together these used 36 vCPU-minutes."]}}